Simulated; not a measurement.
{"material": "amorphous In₁₈Sb₅Te₄₆Se₃₁", "family": "selector and phase-change alloys", "design": {"base": "Te", "second": "Sb", "second_percent": 5, "third": "Se", "third_percent": 31, "fourth": "In", "fourth_percent": 18}, "nominal_atomic_percent": {"In": 18.0, "Sb": 5.0, "Se": 31.0, "Te": 46.0}, "method": "One cell of this glass, which learned potentials quenched from the melt and DFT then relaxed. One cell's values scatter about the glass's. The melts were cooled under a load, which was chosen to bring six trial glasses near their measured densities. So fast a quench leaves more disorder than a real glass has, and the composition may really crystallise or unmix. VASP then calculated the cells in r²SCAN+rVV10 at one k-point, without spin. A cell counts as relaxed if no force is over 0.15 eV/Å. A learned potential proposes how the ions follow a strain or a field, and directions in which it slides are pinned. That can leave one cell's modulus a fifth too high. The moduli are Voigt's averages, an upper bound. Neighbours are counted within 0.4 Å of the sum of their covalent radii but not across four-membered rings, and their means are over the atoms. The mean bond length averages each kind of bond's median. The formation energy is from the elements' crystals and molecules, whose runs had their own cutoff and k-meshes, with no correction. The electrons' responses are plain r²SCAN's. The spectrum is of independent electrons on a finer mesh, with the empty bands raised by HSE06's shift. Tauc's line is fitted where α is 100,000 to 400,000 per cm. The index is at 1550 nm, from that spectrum alone. The index leaves out the defects' absorption, below the Tauc gap or under 0.25 eV in r²SCAN. A nearly gapless cell's index can be a fifth from the others'.", "check_against_measurements": {"summary": "Against measurements on chalcogenide films and glasses, this method's mean error, and its root-mean-square error in a change, were: density 3% low and 4% (32 cases, and 1 with no value); Young's modulus 14% low and 20% (32 cases); index 7% high and 11% (18 cases); dielectric constant κ 4% high and 24% (8 cases, and 2 with no value); Tauc gap 22% low and 29% (27 cases). Over amorphous materials of all sorts, they were 1% high and 2% for 50 bond lengths, and 1% high and 13% for 53 coordination numbers. Between like materials the Tauc gap did no better than predicting no change. There were too few cases to judge dielectric constant κ. No formation energy or thermal conductivity was compared.", "properties": {"density": {"bar": "met", "least_change_taken_as_resolved": "10%"}, "Young's modulus": {"bar": "missed, with an error in a change of 20%, against a bar of 13% and 44% for predicting no change", "least_change_taken_as_resolved": "22%"}, "refractive index": {"bar": "missed, with an error in a change of 11%, against a bar of 3.5% and 22% for predicting no change", "least_change_taken_as_resolved": "13%"}, "mean bond length": {"bar": "missed, with an error in a change of 2.7% among films, against a bar of 2% and 22% for predicting no change", "least_change_taken_as_resolved": "4%"}, "mean coordination number": {"bar": "missed, with an error in a change of 13% (15% among films), against a bar of 10% and 69% for predicting no change", "least_change_taken_as_resolved": "17%"}}, "failed": {"Tauc gap, between like materials": "an error in a change of 29%, against a bar of 9% and 24% for predicting no change"}}, "atoms_in_the_cell": {"In": 17, "Sb": 5, "Se": 30, "Te": 45}, "density_g_per_cm3": 5.648, "youngs_modulus_gpa": 24.842, "mean_coordination": 2.969, "mean_bond_length_angstrom": 2.762, "formation_energy_ev_per_atom": -0.197, "bulk_modulus_gpa": 20.458, "shear_modulus_gpa": 9.572, "failures": [], "structure_from_the_learned_potential": {"cubic_cell_side_angstrom": 14.537, "positions_angstrom": {"In": [[11.373, 8.362, 11.547], [8.437, 11.19, 10.074], [0.64, 8.419, 11.035], [10.348, 8.959, 3.271], [0.125, 3.89, 6.353], [7.77, 7.715, 12.638], [1.166, 7.645, 6.903], [3.195, 2.441, 3.218], [2.682, 13.954, 5.569], [13.126, 5.247, 10.324], [5.454, 12.442, 7.923], [5.05, 9.536, 10.254], [1.839, 11.171, 8.306], [1.666, 11.414, 12.624], [14.02, 1.578, 2.892], [14.404, 6.347, 13.935], [10.413, 5.764, 0.863]], "Sb": [[1.293, 10.229, 4.31], [13.352, 5.863, 3.345], [7.655, 4.004, 13.545], [1.9, 13.636, 1.376], [6.918, 8.425, 5.445]], "Se": [[4.028, 14.467, 3.301], [5.511, 3.486, 2.557], [10.646, 6.401, 3.487], [3.931, 11.877, 10.075], [12.829, 3.318, 4.395], [2.221, 2.467, 5.632], [6.964, 10.195, 12.141], [1.76, 5.24, 8.177], [9.258, 7.166, 10.597], [4.494, 0.434, 7.435], [14.42, 10.05, 6.483], [14.51, 12.082, 0.111], [6.823, 10.034, 8.277], [13.566, 6.326, 6.063], [6.326, 6.151, 14.093], [8.899, 3.723, 1.237], [9.868, 8.1, 14.354], [13.349, 8.611, 13.236], [1.326, 2.814, 1.498], [12.242, 10.625, 2.973], [0.861, 5.64, 11.633], [12.975, 7.719, 9.437], [3.576, 11.427, 6.161], [9.173, 9.845, 5.491], [3.79, 3.393, 10.694], [5.0, 7.029, 10.934], [2.461, 8.643, 8.929], [12.123, 0.422, 1.457], [2.668, 9.01, 12.816], [12.857, 4.723, 0.67]], "Te": [[8.208, 9.664, 1.591], [6.545, 13.216, 0.893], [5.943, 6.056, 8.795], [7.396, 12.94, 5.334], [2.206, 7.302, 0.69], [6.344, 0.547, 11.517], [7.418, 3.914, 6.362], [4.002, 4.323, 7.517], [13.273, 13.784, 13.177], [14.45, 11.219, 10.494], [9.233, 2.921, 8.596], [10.559, 0.61, 7.022], [10.355, 0.701, 11.29], [0.707, 13.854, 7.705], [11.94, 2.411, 12.842], [0.299, 13.524, 3.878], [0.888, 0.942, 12.467], [3.069, 13.838, 13.01], [6.871, 7.251, 2.862], [3.394, 3.755, 13.227], [10.872, 11.191, 11.605], [10.595, 11.853, 14.384], [11.983, 14.076, 9.339], [10.885, 8.673, 7.098], [5.445, 2.165, 14.155], [5.049, 11.119, 14.267], [2.0, 5.635, 3.087], [11.627, 12.859, 5.613], [6.371, 10.851, 3.735], [2.966, 7.879, 4.658], [10.53, 14.14, 3.269], [2.584, 0.678, 9.201], [8.567, 13.672, 13.615], [11.051, 11.258, 8.394], [3.072, 11.119, 1.731], [5.522, 5.196, 4.484], [6.317, 3.159, 10.313], [10.772, 4.776, 11.835], [13.321, 2.955, 8.696], [11.12, 4.652, 7.574], [7.704, 13.842, 9.339], [6.686, 0.831, 4.024], [9.344, 1.938, 4.504], [8.821, 6.432, 6.868], [14.141, 8.993, 2.286]]}}, "structure_relaxed_by_dft": {"cubic_cell_side_angstrom": 14.64, "positions_angstrom": {"In": [[11.509, 8.342, 11.48], [8.27, 11.123, 10.277], [0.699, 8.54, 11.071], [10.452, 8.965, 3.253], [0.147, 3.987, 6.401], [7.693, 7.609, 12.574], [1.216, 7.693, 6.988], [3.153, 2.401, 3.189], [2.95, 14.356, 5.973], [13.389, 5.282, 10.445], [5.49, 12.556, 8.154], [4.853, 9.589, 10.582], [1.882, 11.331, 8.365], [1.821, 11.669, 12.437], [13.96, 1.699, 2.853], [14.545, 6.486, 14.044], [10.52, 5.754, 0.838]], "Sb": [[1.305, 10.275, 4.377], [13.436, 5.876, 3.377], [7.787, 3.941, 13.665], [1.583, 13.654, 1.116], [6.932, 8.526, 5.448]], "Se": [[3.846, 14.515, 3.526], [5.486, 3.446, 2.483], [10.762, 6.389, 3.482], [3.919, 12.043, 10.32], [12.861, 3.38, 4.477], [2.281, 2.633, 5.649], [6.933, 10.166, 12.389], [1.788, 5.343, 8.274], [9.361, 7.125, 10.632], [4.568, 0.578, 7.918], [14.573, 10.112, 6.549], [14.604, 11.98, 14.543], [6.682, 10.053, 8.464], [13.697, 6.408, 6.067], [6.508, 6.081, 14.32], [9.109, 3.625, 1.212], [9.883, 8.064, 14.375], [13.431, 8.723, 13.24], [1.265, 2.729, 1.453], [12.373, 10.604, 2.906], [0.989, 5.759, 11.771], [13.198, 7.735, 9.456], [3.661, 11.688, 6.341], [9.244, 9.861, 5.474], [3.888, 3.338, 10.795], [5.14, 7.015, 11.15], [2.57, 8.776, 8.983], [12.004, 0.507, 1.461], [2.756, 9.25, 12.776], [13.004, 4.793, 0.635]], "Te": [[8.346, 9.53, 1.493], [6.673, 13.212, 0.918], [6.056, 6.146, 8.948], [7.445, 13.005, 5.432], [2.319, 7.298, 0.711], [6.484, 0.507, 11.626], [7.38, 3.951, 6.345], [4.095, 4.499, 7.653], [12.985, 13.586, 13.224], [14.534, 11.356, 10.454], [9.364, 2.854, 8.612], [10.691, 0.817, 7.036], [10.673, 0.584, 11.461], [0.745, 14.071, 7.698], [12.205, 2.444, 12.926], [14.478, 13.742, 4.035], [0.537, 0.992, 12.514], [2.892, 14.199, 13.224], [6.921, 7.184, 2.919], [3.558, 3.751, 13.348], [10.914, 11.157, 11.269], [10.729, 11.761, 14.254], [12.131, 14.217, 9.298], [10.935, 8.712, 7.082], [5.538, 2.11, 14.28], [5.019, 11.131, 14.487], [2.101, 5.784, 3.065], [12.073, 13.248, 5.309], [6.527, 10.935, 3.719], [3.046, 7.966, 4.741], [10.346, 14.404, 3.16], [2.452, 0.813, 9.508], [8.641, 13.599, 13.676], [11.195, 11.329, 8.296], [3.142, 11.406, 1.839], [5.481, 5.123, 4.495], [6.426, 3.13, 10.511], [10.966, 4.755, 11.871], [13.418, 3.05, 8.716], [11.198, 4.723, 7.662], [7.827, 13.844, 9.445], [6.633, 0.783, 4.161], [9.226, 2.065, 4.531], [8.802, 6.42, 6.921], [14.28, 8.981, 2.37]]}}, "run_times": ["melt and quench on a learned NEP in LAMMPS, and an anneal on PET-MAD-S 1.6, 6 runs (97 to 103 atoms): 926 to 1,111 s each on 4 vCPUs (AMD EPYC).", "r²SCAN+rVV10 relaxation in VASP, 5 runs (97 to 103 atoms): 858 to 1,712 s each on 16 vCPUs (AMD EPYC, Intel Xeon).", "r²SCAN response to a field in VASP, with no result, 2 runs: 115 to 153 s each on 16 vCPUs (AMD EPYC).", "r²SCAN+rVV10 elastic constants in VASP, 5 runs (97 to 103 atoms): 907 to 2,093 s each on 16 vCPUs (AMD EPYC, Intel Xeon).", "HSE06 levels in VASP, 3 runs (97 to 103 atoms): 254 to 285 s each on 16 vCPUs (AMD EPYC, Intel Xeon).", "r²SCAN optical spectrum in VASP, 3 runs (97 to 103 atoms): 765 to 800 s each on 16 vCPUs (AMD EPYC).", "r²SCAN response to a field in VASP (103 atoms): 1,554 s on 16 vCPUs (Intel Xeon).", "r²SCAN+rVV10 force constants in VASP (103 atoms): 756 s on 16 vCPUs (AMD EPYC)."]}